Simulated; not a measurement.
{"formula": "C16H14Br2CuN2O4", "space_group": "C2/c", "property": "electric field gradients and quadrupole couplings", "method": {"name": "r²SCAN+rVV10", "program": "dft", "known_error": "In our tests on 74 crystals, none a known magnet or with a U, 83 quadrupole couplings lay typically 10% from the measured ones, but small ones can be far off, and in four salts with nearly degenerate d orbitals Fe's Mössbauer splittings were mostly 1.6 to 3 times too large."}, "notes": ["The gradients are for atoms at rest. Vzz is the tensor's principal value of largest size. A coupling is the size of eQVzz/h, for the isotope's tabulated quadrupole moment Q (Stone, IAEA, INDC(NDS)-0833, 2021). A site's number counts its element's sites in the structure's order.", "The gradients are those of the magnetic state, whose order, uneven filling of the orbitals or slight distortion can give a site a gradient or an asymmetry that the structure's symmetry forbids. Where it makes a site's atoms differ, the largest is given. An NQR line leaves out the hyperfine field of that order, which would split it.", "Our tests had no ²H, and no ¹⁴N in a molecule. Where water or a CH₃, NH₃ or NH₄ group turns, a measured coupling is an average, and can be far smaller.", "The remaining notes are on the crystal's structure and ground state.", "Without a U, the gap in r²SCAN+rVV10 of a compound with moments on an open d shell can be several times too narrow.", "r²SCAN+rVV10 can choose the wrong magnetic order, or give one to a crystal that really has none."], "caution": "Some of these results are doubtful; see the notes after them.", "structure": {"cell": {"a": 22.742, "b": 3.739, "c": 20.885, "beta": 115.86}, "sites": [["N", "8f", 0.0515, 0.0575, 0.4458], ["H", "8f", 0.0032, 0.1882, 0.6904], ["H", "8f", 0.0516, 0.2119, 0.2158], ["H", "8f", 0.057, 0.0833, 0.6514], ["H", "8f", 0.1377, 0.142, 0.4411], ["H", "8f", 0.1531, 0.4517, 0.6837], ["H", "8f", 0.2419, 0.0439, 0.5324], ["H", "8f", 0.2274, 0.0077, 0.7742], ["Cu", "4a", 0, 0, 0], ["C", "8f", 0.0246, 0.0284, 0.1723], ["C", "8f", 0.1144, 0.0358, 0.4728], ["C", "8f", 0.128, 0.2837, 0.0837], ["C", "8f", 0.1546, 0.1149, 0.0409], ["C", "8f", 0.1727, 0.4192, 0.1506], ["C", "8f", 0.2226, 0.0883, 0.0654], ["C", "8f", 0.2394, 0.3876, 0.1742], ["C", "8f", 0.264, 0.2191, 0.1313], ["O", "8f", 0.0259, 0.2366, 0.3805], ["O", "8f", 0.0656, 0.3197, 0.0638], ["Br", "8f", 0.1444, 0.3518, 0.8343]], "relaxed_in": "r²SCAN+rVV10", "starting_structure": "a measured one from the Crystallography Open Database"}, "values": {"sites": {"N": {"Vzz_1e21_V_per_m2": 9.19, "asymmetry": 0.51, "isotope": "14N", "quadrupole_coupling_size_MHz": 4.54, "highest_NQR_line_MHz": 3.99}, "H1": {"Vzz_1e21_V_per_m2": 2.73, "asymmetry": 0.09, "isotope": "2H", "quadrupole_coupling_size_MHz": 0.189, "highest_NQR_line_MHz": 0.146}, "H2": {"Vzz_1e21_V_per_m2": 2.77, "asymmetry": 0.09, "isotope": "2H", "quadrupole_coupling_size_MHz": 0.192, "highest_NQR_line_MHz": 0.148}, "H3": {"Vzz_1e21_V_per_m2": 2.73, "asymmetry": 0.1, "isotope": "2H", "quadrupole_coupling_size_MHz": 0.188, "highest_NQR_line_MHz": 0.146}, "H4": {"Vzz_1e21_V_per_m2": 2.7, "asymmetry": 0.07, "isotope": "2H", "quadrupole_coupling_size_MHz": 0.186, "highest_NQR_line_MHz": 0.143}, "H5": {"Vzz_1e21_V_per_m2": 2.88, "asymmetry": 0.07, "isotope": "2H", "quadrupole_coupling_size_MHz": 0.199, "highest_NQR_line_MHz": 0.153}, "H6": {"Vzz_1e21_V_per_m2": 2.91, "asymmetry": 0.08, "isotope": "2H", "quadrupole_coupling_size_MHz": 0.201, "highest_NQR_line_MHz": 0.155}, "H7": {"Vzz_1e21_V_per_m2": 2.83, "asymmetry": 0.06, "isotope": "2H", "quadrupole_coupling_size_MHz": 0.196, "highest_NQR_line_MHz": 0.15}, "Cu": {"Vzz_1e21_V_per_m2": -4.92, "asymmetry": 0.84, "Vzz_axis": "at 87° to its shortest bond (to O)", "isotope": "63Cu", "quadrupole_coupling_size_MHz": 26.2, "highest_NQR_line_MHz": 14.5}, "C1": {"Vzz_1e21_V_per_m2": 4.47, "asymmetry": 0.08}, "C2": {"Vzz_1e21_V_per_m2": 3.37, "asymmetry": 0.44}, "C3": {"Vzz_1e21_V_per_m2": -2.79, "asymmetry": 0.92}, "C4": {"Vzz_1e21_V_per_m2": 1.18, "asymmetry": 0.75}, "C5": {"Vzz_1e21_V_per_m2": 1.97, "asymmetry": 0.22}, "C6": {"Vzz_1e21_V_per_m2": 2.46, "asymmetry": 0.13}, "C7": {"Vzz_1e21_V_per_m2": 2.9, "asymmetry": 0.23}, "C8": {"Vzz_1e21_V_per_m2": 3.4, "asymmetry": 0.76}, "O1": {"Vzz_1e21_V_per_m2": -23.5, "asymmetry": 0.91, "isotope": "17O", "quadrupole_coupling_size_MHz": 14.6, "highest_NQR_line_MHz": 3.91}, "O2": {"Vzz_1e21_V_per_m2": 12.3, "asymmetry": 0.81, "isotope": "17O", "quadrupole_coupling_size_MHz": 7.6, "highest_NQR_line_MHz": 2.07}, "Br": {"Vzz_1e21_V_per_m2": 74.0, "asymmetry": 0.07, "isotope": "79Br", "quadrupole_coupling_size_MHz": 552, "highest_NQR_line_MHz": 276}}}, "ground_state": {"method": "r²SCAN+rVV10", "program": "dft", "energy_above_hull_meV_per_atom": 392, "magnetic_order": "ferromagnetic", "kind_of_order_is_decided_in_this_method": false}, "notes_on_the_results": {"notes": ["By Löwdin's projections, Cu's d orbitals hold 9.32 electrons, and dxy + dx²−y² − (dxz + dyz)/2 − dz² is −0.53, with z along the axis of Vzz. These counts move charge from anions to cations, so they compare only between sites with like neighbours, and to about 0.03 electron. A positive imbalance makes Vzz more positive, but uneven p orbitals, which aren't counted, often outweigh it.", "Where the asymmetry is near 1, Vzz's sign and axis say little.", "The remaining notes are on the crystal's structure and ground state.", "The crystal's relaxation moved far from the starting structure.", "Its volume ends 7% smaller and its cell's a ends 8% shorter than in the measured structure from which it began. The calculation leaves out thermal and zero-point expansion.", "The magnetic order is undecided, since the lowest states are too close to rank with confidence."]}, "run_times": {"this_property": ["r²SCAN+rVV10 single point with electric field gradients (78 atoms, 60 k-points, spin-polarised): 3.4 min on 16 vCPUs (Intel Xeon).", "r²SCAN+rVV10 single point (78 atoms, 60 k-points, spin-polarised): 5.4 min on 16 vCPUs (Intel Xeon).", "Together these used 2.3 vCPU-hours."]}}